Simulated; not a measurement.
{"formula": "ZnWO4", "space_group": "P2/c", "property": "the elastic constants, and the bulk, shear and Young's moduli", "method": {"name": "small strains, starting from the crystal as relaxed in LAK", "program": "VASP 6.6.1", "run_in": "LAK", "as_run": ["VASP strained the relaxed crystal, in LAK."], "by_quantity": ["bulk modulus: LAK, Hill's mean"], "in_general": "The cell is strained slightly along each independent direction, its atoms are relaxed, and the elastic constants are read from the stresses, in the ground state's own method and magnetic order. The moduli are Hill's means for a dense polycrystal at 0 K. They say how a perfect crystal gives at first, and nothing of when it yields or breaks. Our DFT code, VASP or ABINIT gives the forces and stresses, and our own scripts fit the constants to them. Outside our DFT code they also relax the atoms, and they correct VASP's stress for its cutoff."}, "notes": ["VASP strained the relaxed crystal, in LAK."], "values": {"bulk_modulus_in_GPa": 151, "shear_modulus_in_GPa": 51, "Young's_modulus_in_GPa": 138}, "structure": {"cell": {"a": 4.709, "b": 5.794, "c": 4.94, "beta": 90.74}, "sites": [["Zn", "2e", 0, 0.1857, 0.25], ["W", "2f", 0.5, 0.6852, 0.25], ["O", "4g", 0.2452, 0.1246, 0.5962], ["O", "4g", 0.2842, 0.3946, 0.0605]], "relaxed_in": "LAK", "starting_structure": "a measured one from the Crystallography Open Database"}, "notes_on_the_results": {"notes": ["Elastic constants in GPa (atoms relaxed under strains of about 1%, x along a and y in the plane of a and b): C₁₁ = 240, C₁₂ = 97.9, C₁₃ = 125, C₂₂ = 188, C₂₃ = 118, C₃₃ = 300, C₄₄ = 65.2, C₅₅ = 69.6, C₆₆ = 22.3, C₁₅ = 19.0, C₂₅ = 16.6, C₃₅ = 5.8, C₄₆ = −6.6.", "A polycrystal, by Hill's mean: bulk modulus 151 GPa, shear modulus 51.4 GPa, Young's modulus 138 GPa, Poisson's ratio 0.35."]}, "run_times": {"this_calculation": ["The learned potential PET-OMat, finite-difference Hessian to precondition DFT's relaxation, 9 runs (12 atoms): 9 to 10 s each on 4 vCPUs (AMD EPYC), summing to 86 s.", "VASP, LAK relaxation in a fixed cell for the elastic constants, 9 runs (12 atoms, 150 k-points): from 3.0 min (3 steps) to 18 min (11 steps) on 16 vCPUs (AMD EPYC), summing to 82 min.", "Together these used 22 vCPU-hours."]}}